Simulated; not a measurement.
{"pair": "Kr–Hg", "atomic_numbers": [36, 80], "series": ["Short-range repulsion between Kr and another atom", "Short-range repulsion between Hg and another atom"], "about": "The energy of two neutral atoms as they're pushed together, over that of the separate atoms in the same method. It sets how an ion scatters and slows in plasma etching, sputtering and implantation. Each value is that of the lowest electronic state found with the nuclei at rest. A real collision can be too fast to stay in that state, and can eject electrons, and in a solid the neighbours change the last few eV.", "method": "All-electron calculations in PySCF, spin-unrestricted, with scalar relativity (spin-free X2C), Gaussian nuclei, density fitting and no spin–orbit coupling. The basis is Dyall's uncontracted all-electron triple-zeta one, to which we added even-tempered diffuse functions, and d and f functions in its gaps. It has no counterpoise correction. Of the functionals, r²SCAN is the main one, and only ωB97M-V has a term for dispersion.", "search": "At each distance r²SCAN searched the spins and the numbers of filled σ, π, δ and φ orbitals, in the like double-zeta basis, with real orbitals and the symmetry C2v. It moved one electron at a time, tried the neighbouring distances' configurations and orbitals, and tried opposite spins on the two atoms. The other methods ranked up to twelve of its configurations within 2 eV of its lowest, in that basis. Its own lowest few and each of theirs were then run in the triple-zeta basis, where each method gives its lowest. They all start from r²SCAN's orbitals, so they can miss a state that it puts higher or lacks, as where Hartree–Fock would part the two spins further, or slide into another of the same symmetry. No solution's stability was tested, so one may be a saddle point, and too high. For each free atom, up to eight within 2 eV were run in every method. A d-block atom was also run from every high-spin filling of its s and d orbitals, and of their hybrids. Under about 100 eV, Hartree–Fock then made a like search of its own for the pair, and gives the lower of its two results. MP2 and CCSD(T) weren't run on that search's states.", "correlated_methods": "CCSD(T) is unrestricted MP2 in the triple-zeta basis, plus the difference between CCSD(T) and MP2 in the double-zeta one, without its highest empty orbitals. For the pair it's the lowest over the configurations that are lowest in r²SCAN, ωB97M-V or MP2. A run with an amplitude over 0.6 has broken down, and isn't counted, for the pair or for an atom. CCSD(T) also needs the same Hartree–Fock determinant in both bases. So under 100 eV it isn't given where a jump in the difference between their MP2 correlation energies suggests otherwise, as at about 0.2% of points. MP2 and CCSD(T) correlate the outer 20 of the 116 electrons, and are given only at distances where a gap still lies between those and the rest. In MP2 tests of four heavy pairs that freeze shallow shells, that raised the repulsion by up to 4% at 20 to 110 eV, and by up to 16% at a few eV.", "formulas": "ZBL, Kr–C and Molière aren't calculations of this pair. They're the general screened Coulomb formulas that simulators of sputtering and implantation use, with the last two on Firsov's screening length, as in SDTrimSP's manual (Mutzke et al., report IPP 2019-02).", "numerical_checks": "A sample of 89 pairs was searched again, about twice as widely. Atoms with open d shells are the hardest to search, and there is one such atom in 39 of those pairs, and two in 14. Of the sample's 1845 distances, the second search was over 0.05 eV lower at 5 (at worst by 0.08 eV, for Mg–La at 2.2 Å, or 4% of its energy of 2.11 eV), and the first at 4 (at worst by 0.12 eV, for Br–Zr at 2 Å, or 7.1% of its energy of -1.67 eV). At 24 test geometries of 12 pairs, a much finer grid, exact integrals on the same density, and dropping fewer nearly dependent functions each moved r²SCAN's repulsion by at most 0.004 eV, and at most 0.7%.", "lab_check": "This sort of pair hasn't been checked against measurements, which we have only for pairs of noble gases. Pairs of noble gases missed our check against 26 curves of 14 pairs, which were fitted to the scattering of fast beams between 1954 and 1974, and mostly come from one review (Leonas, Sov. Phys. Usp. 15, 266 (1973)). At the middles of those curves, from 0.4 to 78 eV, r²SCAN's closest approach is off by a mean 5.4% (the mark was 5%, the signed mean is +3.7% and the worst 13%), CCSD(T)'s by 5.4% and the ZBL formula's by 9.7%. In its changes between pairs, of a mean 0.61 Å, r²SCAN is off by 21% (the mark was a third), with the right sign in 219 of the 222 over 0.1 Å.", "free_atoms_in_r²SCAN": {"Kr": {"spin": 0, "highest_filled_level_eV": -9.65}, "Hg": {"spin": 0, "highest_filled_level_eV": -7.01}}, "energies_eV": [{"distance_Å": 0.35, "r²SCAN": 9832.7, "LDA": 9809.4, "PBE0": 9826.9, "ωB97M-V": 9832.1, "Hartree–Fock": 9843.1, "ZBL": 10659.2, "Kr–C": 9555.9, "Molière": 10929.7}, {"distance_Å": 0.4, "r²SCAN": 6790.4, "LDA": 6770.9, "PBE0": 6785.9, "ωB97M-V": 6790.3, "Hartree–Fock": 6800.9, "ZBL": 7329.7, "Kr–C": 6506.3, "Molière": 7785.0}, {"distance_Å": 0.45, "r²SCAN": 4787.6, "LDA": 4770.8, "PBE0": 4783.8, "ωB97M-V": 4787.5, "Hartree–Fock": 4797.2, "ZBL": 5183.3, "Kr–C": 4550.7, "Molière": 5661.4}, {"distance_Å": 0.5, "r²SCAN": 3406.6, "LDA": 3393.2, "PBE0": 3403.4, "ωB97M-V": 3406.4, "Hartree–Fock": 3411.7, "MP2": 3408.3, "CCSD(T)": 3409.0, "ZBL": 3749.4, "Kr–C": 3254.3, "Molière": 4180.5}, {"distance_Å": 0.6, "r²SCAN": 1831.6, "LDA": 1822.3, "PBE0": 1829.7, "ωB97M-V": 1831.6, "Hartree–Fock": 1834.9, "MP2": 1831.9, "CCSD(T)": 1832.5, "ZBL": 2067.9, "Kr–C": 1754.6, "Molière": 2354.7}, {"distance_Å": 0.7, "r²SCAN": 1068.5, "LDA": 1061.1, "PBE0": 1067.3, "ωB97M-V": 1068.5, "Hartree–Fock": 1072.5, "MP2": 1069.4, "CCSD(T)": 1070.1, "ZBL": 1202.3, "Kr–C": 997.6, "Molière": 1367.2}, {"distance_Å": 0.8, "r²SCAN": 650.3, "LDA": 644.3, "PBE0": 649.4, "ωB97M-V": 650.4, "Hartree–Fock": 654.3, "MP2": 651.5, "CCSD(T)": 652.2, "ZBL": 727.1, "Kr–C": 589.2, "Molière": 810.9}, {"distance_Å": 0.9, "r²SCAN": 401.9, "LDA": 397.1, "PBE0": 401.3, "ωB97M-V": 402.0, "Hartree–Fock": 405.3, "MP2": 402.8, "CCSD(T)": 403.5, "ZBL": 453.7, "Kr–C": 357.7, "Molière": 488.7}, {"distance_Å": 1.0, "r²SCAN": 252.5, "LDA": 248.7, "PBE0": 252.0, "ωB97M-V": 252.6, "Hartree–Fock": 255.1, "MP2": 252.8, "CCSD(T)": 253.5, "ZBL": 290.6, "Kr–C": 221.5, "Molière": 298.2}, {"distance_Å": 1.1, "r²SCAN": 162.2, "LDA": 159.2, "PBE0": 161.9, "ωB97M-V": 162.3, "Hartree–Fock": 164.4, "MP2": 162.3, "CCSD(T)": 162.9, "ZBL": 190.5, "Kr–C": 139.3, "Molière": 183.8}, {"distance_Å": 1.2, "r²SCAN": 106.6, "LDA": 104.1, "PBE0": 106.4, "ωB97M-V": 106.7, "Hartree–Fock": 108.6, "MP2": 106.6, "CCSD(T)": 107.2, "ZBL": 127.4, "Kr–C": 88.6, "Molière": 114.3}, {"distance_Å": 1.3, "r²SCAN": 71.47, "LDA": 69.32, "PBE0": 71.28, "ωB97M-V": 71.57, "Hartree–Fock": 73.33, "MP2": 71.37, "CCSD(T)": 71.95, "ZBL": 86.89, "Kr–C": 56.86, "Molière": 71.52}, {"distance_Å": 1.4, "r²SCAN": 48.61, "LDA": 46.75, "PBE0": 48.47, "ωB97M-V": 48.71, "Hartree–Fock": 50.36, "MP2": 48.52, "CCSD(T)": 49.07, "ZBL": 60.25, "Kr–C": 36.76, "Molière": 45.03}, {"distance_Å": 1.5, "r²SCAN": 33.45, "LDA": 31.85, "PBE0": 33.36, "ωB97M-V": 33.56, "Hartree–Fock": 35.08, "MP2": 33.4, "CCSD(T)": 33.89, "ZBL": 42.43, "Kr–C": 23.9, "Molière": 28.5}, {"distance_Å": 1.6, "r²SCAN": 23.26, "LDA": 21.87, "PBE0": 23.21, "ωB97M-V": 23.37, "Hartree–Fock": 24.75, "MP2": 23.24, "CCSD(T)": 23.67, "ZBL": 30.3, "Kr–C": 15.62, "Molière": 18.12}, {"distance_Å": 1.8, "r²SCAN": 11.6, "LDA": 10.56, "PBE0": 11.61, "ωB97M-V": 11.71, "Hartree–Fock": 12.8, "MP2": 11.62, "CCSD(T)": 11.93, "ZBL": 16.01, "Kr–C": 6.752, "Molière": 7.405}, {"distance_Å": 2.0, "r²SCAN": 6.011, "LDA": 5.222, "PBE0": 6.052, "ωB97M-V": 6.112, "Hartree–Fock": 6.972, "MP2": 6.045, "CCSD(T)": 6.269, "ZBL": 8.799, "Kr–C": 2.957, "Molière": 3.064}, {"distance_Å": 2.2, "r²SCAN": 3.195, "LDA": 2.601, "PBE0": 3.256, "ωB97M-V": 3.286, "Hartree–Fock": 3.964, "MP2": 3.226, "CCSD(T)": 3.394, "ZBL": 4.979, "Kr–C": 1.308, "Molière": 1.281}, {"distance_Å": 2.4, "r²SCAN": 1.71, "LDA": 1.265, "PBE0": 1.778, "ωB97M-V": 1.785, "Hartree–Fock": 2.323, "MP2": 1.726, "CCSD(T)": 1.859, "ZBL": 2.88, "Kr–C": 0.584, "Molière": 0.54}, {"distance_Å": 2.6, "r²SCAN": 0.906, "LDA": 0.575, "PBE0": 0.971, "ωB97M-V": 0.961, "Hartree–Fock": 1.385, "MP2": 0.905, "CCSD(T)": 1.012, "ZBL": 1.694, "Kr–C": 0.262, "Molière": 0.229}, {"distance_Å": 2.8, "r²SCAN": 0.466, "LDA": 0.222, "PBE0": 0.524, "ωB97M-V": 0.502, "Hartree–Fock": 0.833, "MP2": 0.452, "CCSD(T)": 0.538, "ZBL": 1.008, "Kr–C": 0.119, "Molière": 0.098}, {"distance_Å": 3.0, "r²SCAN": 0.226, "LDA": 0.05, "PBE0": 0.277, "ωB97M-V": 0.248, "Hartree–Fock": 0.502, "MP2": 0.206, "CCSD(T)": 0.274, "ZBL": 0.606, "Kr–C": 0.054, "Molière": 0.042}, {"distance_Å": 3.25, "r²SCAN": 0.078, "LDA": -0.039, "PBE0": 0.118, "ωB97M-V": 0.087, "Hartree–Fock": 0.266, "MP2": 0.056, "CCSD(T)": 0.104, "ZBL": 0.324, "Kr–C": 0.02, "Molière": 0.015}, {"distance_Å": 3.5, "r²SCAN": 0.016, "LDA": -0.061, "PBE0": 0.044, "ωB97M-V": 0.018, "Hartree–Fock": 0.14, "MP2": -0.006, "CCSD(T)": 0.028, "ZBL": 0.175, "Kr–C": 0.008, "Molière": 0.005}], "closest_approach": {"about": "The turning point of a head-on collision with that energy in the centre-of-mass frame, by interpolating each method's energies.", "values": [{"energy_eV": 1, "distance_Å": {"r²SCAN": 2.569, "LDA": 2.462, "PBE0": 2.59, "ωB97M-V": 2.587, "Hartree–Fock": 2.728, "MP2": 2.57, "CCSD(T)": 2.604, "ZBL": 2.803, "Kr–C": 2.266, "Molière": 2.257}, "formulas'_errors_in_%_of_r²SCAN's_distance": {"ZBL": 9.1, "Kr–C": -11.8, "Molière": -12.2}, "of_the_methods_but_Hartree–Fock": {"spread_in_%_of_r²SCAN's_distance": 5.5, "against_ZBL": "all stop the atoms closer together"}}, {"energy_eV": 3, "distance_Å": {"r²SCAN": 2.22, "LDA": 2.159, "PBE0": 2.227, "ωB97M-V": 2.23, "Hartree–Fock": 2.303, "MP2": 2.223, "CCSD(T)": 2.241, "ZBL": 2.385, "Kr–C": 1.996, "Molière": 2.005}, "formulas'_errors_in_%_of_r²SCAN's_distance": {"ZBL": 7.4, "Kr–C": -10.1, "Molière": -9.7}, "of_the_methods_but_Hartree–Fock": {"spread_in_%_of_r²SCAN's_distance": 3.7, "against_ZBL": "all stop the atoms closer together"}}, {"energy_eV": 10, "distance_Å": {"r²SCAN": 1.844, "LDA": 1.815, "PBE0": 1.845, "ωB97M-V": 1.848, "Hartree–Fock": 1.879, "MP2": 1.845, "CCSD(T)": 1.854, "ZBL": 1.956, "Kr–C": 1.706, "Molière": 1.732}, "formulas'_errors_in_%_of_r²SCAN's_distance": {"ZBL": 6.1, "Kr–C": -7.5, "Molière": -6.1}, "of_the_methods_but_Hartree–Fock": {"spread_in_%_of_r²SCAN's_distance": 2.1, "against_ZBL": "all stop the atoms closer together"}}, {"energy_eV": 30, "distance_Å": {"r²SCAN": 1.53, "LDA": 1.516, "PBE0": 1.529, "ωB97M-V": 1.531, "Hartree–Fock": 1.544, "MP2": 1.529, "CCSD(T)": 1.534, "ZBL": 1.603, "Kr–C": 1.447, "Molière": 1.489}, "formulas'_errors_in_%_of_r²SCAN's_distance": {"ZBL": 4.8, "Kr–C": -5.4, "Molière": -2.7}, "of_the_methods_but_Hartree–Fock": {"spread_in_%_of_r²SCAN's_distance": 1.2, "against_ZBL": "all stop the atoms closer together"}}, {"energy_eV": 100, "distance_Å": {"r²SCAN": 1.216, "LDA": 1.21, "PBE0": 1.215, "ωB97M-V": 1.216, "Hartree–Fock": 1.221, "MP2": 1.216, "CCSD(T)": 1.217, "ZBL": 1.263, "Kr–C": 1.173, "Molière": 1.228}, "formulas'_errors_in_%_of_r²SCAN's_distance": {"ZBL": 3.9, "Kr–C": -3.5, "Molière": 1.0}, "of_the_methods_but_Hartree–Fock": {"spread_in_%_of_r²SCAN's_distance": 0.6, "against_ZBL": "all stop the atoms closer together"}}, {"energy_eV": 300, "distance_Å": {"r²SCAN": 0.962, "LDA": 0.959, "PBE0": 0.962, "ωB97M-V": 0.962, "Hartree–Fock": 0.964, "MP2": 0.963, "CCSD(T)": 0.963, "ZBL": 0.993, "Kr–C": 0.936, "Molière": 0.999}, "formulas'_errors_in_%_of_r²SCAN's_distance": {"ZBL": 3.1, "Kr–C": -2.7, "Molière": 3.8}, "of_the_methods_but_Hartree–Fock": {"spread_in_%_of_r²SCAN's_distance": 0.4, "against_ZBL": "all stop the atoms closer together"}}, {"energy_eV": 1000, "distance_Å": {"r²SCAN": 0.713, "LDA": 0.712, "PBE0": 0.713, "ωB97M-V": 0.713, "Hartree–Fock": 0.714, "MP2": 0.713, "CCSD(T)": 0.713, "ZBL": 0.736, "Kr–C": 0.7, "Molière": 0.759}, "formulas'_errors_in_%_of_r²SCAN's_distance": {"ZBL": 3.2, "Kr–C": -1.9, "Molière": 6.5}, "of_the_methods_but_Hartree–Fock": {"spread_in_%_of_r²SCAN's_distance": 0.2, "against_ZBL": "all stop the atoms closer together"}}, {"energy_eV": 3000, "distance_Å": {"r²SCAN": 0.519, "LDA": 0.519, "PBE0": 0.519, "ωB97M-V": 0.519, "Hartree–Fock": 0.52, "MP2": 0.519, "CCSD(T)": 0.519, "ZBL": 0.536, "Kr–C": 0.513, "Molière": 0.557}, "formulas'_errors_in_%_of_r²SCAN's_distance": {"ZBL": 3.2, "Kr–C": -1.3, "Molière": 7.2}, "of_the_methods_but_Hartree–Fock": {"spread_in_%_of_r²SCAN's_distance": 0.1, "against_ZBL": "all stop the atoms closer together"}}]}, "momentum_transfer_cross_section": {"about": "The classical scattering integral of 1 − cos θ over the impact area, at that energy in the centre-of-mass frame, by our own quadrature. A calculated curve counts only where it's positive, so the pair's attraction is left out. The nuclear stopping is the energy that the moving atom loses to one at rest, integrated over the impact area, and so is that area times half its loss in a head-on collision. It's for the elements' mean masses, and leaves out electronic stopping.", "values": [{"energy_eV": 100, "area_Å²": {"r²SCAN": 5.32, "LDA": 5.27, "PBE0": 5.32, "ωB97M-V": 5.33, "Hartree–Fock": 5.37, "MP2": 5.32, "CCSD(T)": 5.34, "ZBL": 5.77, "Kr–C": 4.9, "Molière": 5.31}, "formulas'_errors_in_%_of_r²SCAN's_area": {"ZBL": 8.3, "Kr–C": -7.9, "Molière": -0.3}, "nuclear_stopping": {"Kr on Hg": {"energy_in_the_laboratory_eV": 142, "eV_Å²": {"r²SCAN": 314.0, "ZBL": 340.0}}, "Hg on Kr": {"energy_in_the_laboratory_eV": 339, "eV_Å²": {"r²SCAN": 751.0, "ZBL": 814.0}}}}, {"energy_eV": 300, "area_Å²": {"r²SCAN": 3.4, "LDA": 3.37, "PBE0": 3.39, "ωB97M-V": 3.4, "Hartree–Fock": 3.41, "MP2": 3.4, "CCSD(T)": 3.4, "ZBL": 3.63, "Kr–C": 3.21, "Molière": 3.6}, "formulas'_errors_in_%_of_r²SCAN's_area": {"ZBL": 6.9, "Kr–C": -5.5, "Molière": 6.0}, "nuclear_stopping": {"Kr on Hg": {"energy_in_the_laboratory_eV": 425, "eV_Å²": {"r²SCAN": 600.0, "ZBL": 642.0}}, "Hg on Kr": {"energy_in_the_laboratory_eV": 1018, "eV_Å²": {"r²SCAN": 1440.0, "ZBL": 1540.0}}}}, {"energy_eV": 1000, "area_Å²": {"r²SCAN": 1.94, "LDA": 1.93, "PBE0": 1.94, "ωB97M-V": 1.94, "Hartree–Fock": 1.95, "MP2": 1.94, "CCSD(T)": 1.94, "ZBL": 2.06, "Kr–C": 1.85, "Molière": 2.16}, "formulas'_errors_in_%_of_r²SCAN's_area": {"ZBL": 5.9, "Kr–C": -4.5, "Molière": 11.4}, "nuclear_stopping": {"Kr on Hg": {"energy_in_the_laboratory_eV": 1418, "eV_Å²": {"r²SCAN": 1140.0, "ZBL": 1210.0}}, "Hg on Kr": {"energy_in_the_laboratory_eV": 3394, "eV_Å²": {"r²SCAN": 2740.0, "ZBL": 2900.0}}}}, {"energy_eV": 3000, "area_Å²": {"r²SCAN": 1.06, "LDA": 1.06, "PBE0": 1.06, "ωB97M-V": 1.06, "Hartree–Fock": 1.06, "MP2": 1.06, "CCSD(T)": 1.06, "ZBL": 1.13, "Kr–C": 1.03, "Molière": 1.23}, "formulas'_errors_in_%_of_r²SCAN's_area": {"ZBL": 6.9, "Kr–C": -2.6, "Molière": 15.6}, "nuclear_stopping": {"Kr on Hg": {"energy_in_the_laboratory_eV": 4253, "eV_Å²": {"r²SCAN": 1870.0, "ZBL": 2000.0}}, "Hg on Kr": {"energy_in_the_laboratory_eV": 10181, "eV_Å²": {"r²SCAN": 4490.0, "ZBL": 4800.0}}}}]}, "electronic_states": {"about": "In r²SCAN. The screening is the energy as a share of the bare nuclei's repulsion. The spin is the excess of electrons with one spin over those with the other, or 2S. Where S² is well over S(S + 1), the determinant mixes several spin states, and its spin needn't be the true ground state's. Other methods' spins are given where their lowest configuration's differs. A dipole is positive if the second atom's end is. The next configuration's energy is over the lowest's, and is given only where one that was run lies within 1 eV. It has to differ in its numbers of σ, π, δ or φ electrons, or of doubly filled orbitals.", "values": [{"distance_Å": 0.35, "screening": 0.083, "electrons": "40 σ, 48 π, 22 δ, 6 φ", "spin": 4, "S²": 6.02, "highest_filled_level_eV": -4.03, "dipole_D": -2.82, "spin_in_other_methods": {"ωB97M-V": 2}, "next_configuration_eV": 0.04, "starts_tried": 21}, {"distance_Å": 0.4, "screening": 0.0655, "electrons": "41 σ, 48 π, 21 δ, 6 φ", "spin": 4, "S²": 6.01, "highest_filled_level_eV": -3.25, "dipole_D": -2.56, "next_configuration_eV": 0.29, "starts_tried": 22}, {"distance_Å": 0.45, "screening": 0.052, "electrons": "42 σ, 48 π, 22 δ, 4 φ", "spin": 0, "S²": 1.02, "highest_filled_level_eV": -2.75, "dipole_D": 0.18, "spin_in_other_methods": {"LDA": 2, "PBE0": 2, "ωB97M-V": 2, "Hartree–Fock": 2}, "next_configuration_eV": 0.71, "starts_tried": 24}, {"distance_Å": 0.5, "screening": 0.0411, "electrons": "42 σ, 49 π, 21 δ, 4 φ", "spin": 2, "S²": 2.01, "highest_filled_level_eV": -2.5, "dipole_D": 1.43, "next_configuration_eV": 0.14, "starts_tried": 22}, {"distance_Å": 0.6, "screening": 0.0265, "electrons": "43 σ, 49 π, 20 δ, 4 φ", "spin": 2, "S²": 2.02, "highest_filled_level_eV": -2.67, "dipole_D": -1.23, "spin_in_other_methods": {"MP2": 0, "CCSD(T)": 0}, "next_configuration_eV": 0.26, "starts_tried": 19}, {"distance_Å": 0.7, "screening": 0.018, "electrons": "43 σ, 49 π, 20 δ, 4 φ", "spin": 2, "S²": 2.01, "highest_filled_level_eV": -2.13, "dipole_D": -3.4, "spin_in_other_methods": {"LDA": 0, "PBE0": 0, "ωB97M-V": 0, "MP2": 0, "CCSD(T)": 0}, "next_configuration_eV": 0.13, "starts_tried": 16}, {"distance_Å": 0.8, "screening": 0.0125, "electrons": "44 σ, 48 π, 20 δ, 4 φ", "spin": 0, "S²": 0.0, "highest_filled_level_eV": -2.55, "dipole_D": -3.92, "next_configuration_eV": 0.45, "starts_tried": 12}, {"distance_Å": 0.9, "screening": 0.00872, "electrons": "44 σ, 48 π, 20 δ, 4 φ", "spin": 0, "S²": 0.0, "highest_filled_level_eV": -2.91, "dipole_D": -3.07, "next_configuration_eV": 0.98, "starts_tried": 8}, {"distance_Å": 1.0, "screening": 0.00609, "electrons": "44 σ, 48 π, 20 δ, 4 φ", "spin": 0, "S²": 0.0, "highest_filled_level_eV": -3.16, "dipole_D": -3.04, "starts_tried": 8}, {"distance_Å": 1.1, "screening": 0.0043, "electrons": "44 σ, 48 π, 20 δ, 4 φ", "spin": 0, "S²": 0.0, "highest_filled_level_eV": -3.34, "dipole_D": -3.21, "starts_tried": 8}, {"distance_Å": 1.2, "screening": 0.00309, "electrons": "44 σ, 48 π, 20 δ, 4 φ", "spin": 0, "S²": 0.0, "highest_filled_level_eV": -3.45, "dipole_D": -3.45, "starts_tried": 8}, {"distance_Å": 1.3, "screening": 0.00224, "electrons": "44 σ, 48 π, 20 δ, 4 φ", "spin": 0, "S²": 0.0, "highest_filled_level_eV": -3.53, "dipole_D": -3.7, "starts_tried": 8}, {"distance_Å": 1.4, "screening": 0.00164, "electrons": "44 σ, 48 π, 20 δ, 4 φ", "spin": 0, "S²": 0.0, "highest_filled_level_eV": -3.6, "dipole_D": -3.93, "starts_tried": 8}, {"distance_Å": 1.5, "screening": 0.00121, "electrons": "44 σ, 48 π, 20 δ, 4 φ", "spin": 0, "S²": 0.0, "highest_filled_level_eV": -3.68, "dipole_D": -4.09, "starts_tried": 8}, {"distance_Å": 1.6, "screening": 0.000897, "electrons": "44 σ, 48 π, 20 δ, 4 φ", "spin": 0, "S²": 0.0, "highest_filled_level_eV": -3.8, "dipole_D": -4.15, "starts_tried": 7}, {"distance_Å": 1.8, "screening": 0.000503, "electrons": "44 σ, 48 π, 20 δ, 4 φ", "spin": 0, "S²": 0.0, "highest_filled_level_eV": -4.16, "dipole_D": -3.99, "starts_tried": 7}, {"distance_Å": 2.0, "screening": 0.00029, "electrons": "44 σ, 48 π, 20 δ, 4 φ", "spin": 0, "S²": 0.0, "highest_filled_level_eV": -4.64, "dipole_D": -3.52, "starts_tried": 6}, {"distance_Å": 2.2, "screening": 0.000169, "electrons": "44 σ, 48 π, 20 δ, 4 φ", "spin": 0, "S²": 0.0, "highest_filled_level_eV": -5.16, "dipole_D": -2.9, "starts_tried": 5}, {"distance_Å": 2.4, "screening": 9.9e-05, "electrons": "44 σ, 48 π, 20 δ, 4 φ", "spin": 0, "S²": 0.0, "highest_filled_level_eV": -5.64, "dipole_D": -2.27, "starts_tried": 5}, {"distance_Å": 2.6, "screening": 5.68e-05, "electrons": "44 σ, 48 π, 20 δ, 4 φ", "spin": 0, "S²": 0.0, "highest_filled_level_eV": -6.03, "dipole_D": -1.69, "starts_tried": 5}, {"distance_Å": 2.8, "screening": 3.14e-05, "electrons": "44 σ, 48 π, 20 δ, 4 φ", "spin": 0, "S²": 0.0, "highest_filled_level_eV": -6.34, "dipole_D": -1.21, "starts_tried": 5}, {"distance_Å": 3.0, "screening": 1.64e-05, "electrons": "44 σ, 48 π, 20 δ, 4 φ", "spin": 0, "S²": 0.0, "highest_filled_level_eV": -6.56, "dipole_D": -0.84, "starts_tried": 5}, {"distance_Å": 3.25, "screening": 6.13e-06, "electrons": "44 σ, 48 π, 20 δ, 4 φ", "spin": 0, "S²": 0.0, "highest_filled_level_eV": -6.75, "dipole_D": -0.52, "starts_tried": 5}, {"distance_Å": 3.5, "screening": 1.31e-06, "electrons": "44 σ, 48 π, 20 δ, 4 φ", "spin": 0, "S²": 0.0, "highest_filled_level_eV": -6.87, "dipole_D": -0.3, "starts_tried": 5}]}, "convergence_with_the_basis": [{"distance_Å": 0.5, "r²SCAN_eV": {"double_zeta": 3435.3, "triple_zeta": 3406.6, "quadruple_zeta": 3402.6}, "triple_over_quadruple_in_%": 0.1}, {"distance_Å": 1.0, "r²SCAN_eV": {"double_zeta": 254.7, "triple_zeta": 252.5, "quadruple_zeta": 251.4}, "triple_over_quadruple_in_%": 0.4}, {"distance_Å": 1.5, "r²SCAN_eV": {"double_zeta": 33.88, "triple_zeta": 33.45, "quadruple_zeta": 33.27}, "triple_over_quadruple_in_%": 0.5}, {"distance_Å": 2.2, "r²SCAN_eV": {"double_zeta": 3.247, "triple_zeta": 3.195, "quadruple_zeta": 3.177}, "triple_over_quadruple_in_%": 0.6}], "against_VASP": {"about": "How close VASP's PAW files can come. These are other runs than those above: r²SCAN without spin and with Fermi smearing of 0.3 eV, for the pair and its atoms, so that both codes treat spin and occupations alike. The values are free energies. VASP had its PBE-made files, a cubic box of 11 Å and the stated cutoff. Its error is against PySCF with all electrons, and includes those of its frozen cores, its overlapping spheres, its cutoff and its box, and that of PySCF's basis. The box's reached 3.5% in tests with Cs, at 3 eV. VASP's error is given as a percentage only where the all-electron repulsion is over 3 eV. A null is a run that didn't converge or finish, as VASP's may not where its spheres overlap far.", "values": [{"distance_Å": 1.1, "all_electrons_eV": 162.2, "VASP_eV": {"Kr and Hg at 400 eV": 160.1, "Kr_GW and Hg_sv_GW at 900 eV": 136.7}, "error_in_%": {"Kr and Hg at 400 eV": -1.3, "Kr_GW and Hg_sv_GW at 900 eV": -15.7}}, {"distance_Å": 1.2, "all_electrons_eV": 106.6, "VASP_eV": {"Kr and Hg at 400 eV": 111.6, "Kr_GW and Hg_sv_GW at 900 eV": 94.48}, "error_in_%": {"Kr and Hg at 400 eV": 4.7, "Kr_GW and Hg_sv_GW at 900 eV": -11.4}}, {"distance_Å": 1.3, "all_electrons_eV": 71.44, "VASP_eV": {"Kr and Hg at 400 eV": 77.09, "Kr_GW and Hg_sv_GW at 900 eV": 66.46}, "error_in_%": {"Kr and Hg at 400 eV": 7.9, "Kr_GW and Hg_sv_GW at 900 eV": -7.0}}, {"distance_Å": 1.4, "all_electrons_eV": 48.58, "VASP_eV": {"Kr and Hg at 400 eV": 53.02, "Kr_GW and Hg_sv_GW at 900 eV": 47.04}, "error_in_%": {"Kr and Hg at 400 eV": 9.1, "Kr_GW and Hg_sv_GW at 900 eV": -3.2}}, {"distance_Å": 1.5, "all_electrons_eV": 33.43, "VASP_eV": {"Kr and Hg at 400 eV": 36.5, "Kr_GW and Hg_sv_GW at 900 eV": 33.26}, "error_in_%": {"Kr and Hg at 400 eV": 9.2, "Kr_GW and Hg_sv_GW at 900 eV": -0.5}}, {"distance_Å": 1.6, "all_electrons_eV": 23.24, "VASP_eV": {"Kr and Hg at 400 eV": 25.25, "Kr_GW and Hg_sv_GW at 900 eV": 23.46}, "error_in_%": {"Kr and Hg at 400 eV": 8.6, "Kr_GW and Hg_sv_GW at 900 eV": 1.0}}, {"distance_Å": 1.8, "all_electrons_eV": 11.59, "VASP_eV": {"Kr and Hg at 400 eV": 12.39, "Kr_GW and Hg_sv_GW at 900 eV": 11.75}, "error_in_%": {"Kr and Hg at 400 eV": 6.9, "Kr_GW and Hg_sv_GW at 900 eV": 1.3}}, {"distance_Å": 2.0, "all_electrons_eV": 6.008, "VASP_eV": {"Kr and Hg at 400 eV": 6.332, "Kr_GW and Hg_sv_GW at 900 eV": 6.055}, "error_in_%": {"Kr and Hg at 400 eV": 5.4, "Kr_GW and Hg_sv_GW at 900 eV": 0.8}}, {"distance_Å": 2.2, "all_electrons_eV": 3.194, "VASP_eV": {"Kr and Hg at 400 eV": 3.331, "Kr_GW and Hg_sv_GW at 900 eV": 3.208}, "error_in_%": {"Kr and Hg at 400 eV": 4.3, "Kr_GW and Hg_sv_GW at 900 eV": 0.4}}, {"distance_Å": 2.4, "all_electrons_eV": 1.71, "VASP_eV": {"Kr and Hg at 400 eV": 1.77, "Kr_GW and Hg_sv_GW at 900 eV": 1.714}}]}, "run_times": ["a free atom's levels in PySCF, in r²SCAN and then Hartree–Fock, to choose its frozen core, 2 runs (1 atoms): 3 to 8 s each on 16 vCPUs (AMD EPYC, Intel Xeon).", "all-electron runs of a free atom in PySCF: a search of its configurations in r²SCAN, and then LDA, PBE0, ωB97M-V, Hartree–Fock, MP2 and CCSD(T), 2 runs (1 atoms): 44 to 48 s each on 16 vCPUs (Intel Xeon).", "all-electron runs of the pair at each distance in PySCF: a search of its configurations in r²SCAN, and then LDA, PBE0, ωB97M-V, Hartree–Fock, MP2 and CCSD(T) (2 atoms): 7,625 s on 32 vCPUs (Intel Xeon).", "a search of the pair's configurations, in all-electron Hartree–Fock in PySCF (2 atoms): 630 s on 32 vCPUs (AMD EPYC).", "all-electron r²SCAN single points without spin in PySCF, of the pair and its atoms (2 atoms): 203 s on 16 vCPUs (AMD EPYC)."]}